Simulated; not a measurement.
{"formula": "Cd4Te2SeS", "space_group": "I-42m", "property": "point defect", "of": {"defect": "S vacancy"}, "method": {"name": "HSE06 supercell at one k-point, with the atoms held where r²SCAN+rVV10 left them after a search in PBEsol, and corrected for its size", "program": "VASP 6.6.1, with our DFT code for the band gap and the permittivities, and pydefect 0.10.1 for the correction", "known_error": "Seven anion vacancies' levels were 0.5 eV from measured ones on average."}, "notes": ["Charges from +2 to 0 were calculated, in a supercell of 48 atoms whose images lie 11.7 Å apart. There, at one mean-value k-point, away from Γ, VASP relaxed seven defect structures with PBEsol, and then, with r²SCAN+rVV10, the best at each charge that the defect held. A relaxation stops, often at its first step in the second functional, once it is predicted to gain under 4 meV more in the first or 8 meV in the second, and that gain is counted. One that runs out of steps may have up to 50 meV left. The size correction (after Kumagai and Oba) uses a static permittivity of 10.2 to 10.3 by axis.", "The remaining notes are on the crystal's structure and ground state.", "Without spin–orbit coupling, a narrow gap in r²SCAN+rVV10 of a compound of Sb, Te, Hg or Tl can be too wide as well as too narrow.", "With spin–orbit coupling a gap in r²SCAN+rVV10 is usually too narrow, so it needn't be nearer the real one than the gap without."], "caution": "Some of these results are doubtful; see the notes after them.", "values": {"host_band_gap_eV": 1.38, "stable_charges": [2, 0], "further_charges_may_be_stable": true, "transition_levels": [{"charges": "+2/0", "above_valence_band_eV": 1.03, "below_conduction_band_eV": 0.35}]}, "structure": {"cell": {"a": 6.262, "c": 12.422}, "sites": [["Cd", "8i", 0.2426, 0.2426, 0.3871], ["Te", "4d", 0, 0.5, 0.25], ["Se", "2a", 0, 0, 0], ["S", "2b", 0, 0, 0.5]], "relaxed_in": "r²SCAN+rVV10", "starting_structure": "a calculated one from the Alexandria database"}, "ground_state": {"method": "r²SCAN+rVV10", "program": "our DFT code", "energy_above_hull_meV_per_atom": 26, "magnetic_order": "none"}, "notes_on_the_results": {"notes": ["VASP then ran HSE06 on three of the defect's structures and on the perfect cell, with the atoms held. Those are the states that were stable in r²SCAN or might become so, and the hybrid hasn't tested any other charge. The valence-band top is the perfect cell's highest level, moved by r²SCAN's step from its k-point to the true top, and the gap of 1.4 eV is HSE06's by our DFT code. These values leave out spin–orbit coupling, which narrows the ground state's gap by 0.21 eV.", "As the Fermi level rises through the gap, the defect's charge goes from +2 to 0. (+2/0) lies 1.03 eV above the valence-band top and 0.35 eV below the conduction-band bottom. It takes more than one electron at once (negative U), and there the charge +1 lies 0.29 eV higher by a hydrogen-like estimate. No negative state was found to be stable in the gap.", "Counting from the valence-band top, the study from r²SCAN+rVV10's energies, in the same gap, has (+2/0) at 0.81 eV.", "At a charge of +2, its 4 nearest Cd (at first 2.57 Å away) move about 0.85 Å outwards. At a charge of 0, its 4 nearest Cd (at first 2.57 Å away) move by up to 0.8 Å outwards and 0.7 Å inwards.", "No run was made at a negative charge, since the search stops where PBEsol shows no level of the defect's own for more electrons, so such a state isn't ruled out."]}, "run_times": {"this_property": ["Our DFT code, r²SCAN single point, 2 runs (8 atoms): 8 s (36 k-points) and 11 s (147 k-points) on 4 vCPUs (Intel Xeon).", "Our DFT code, r²SCAN single point with band energies, 3 runs (8 atoms): from 9 s (5×5×5 k-mesh, bands at 3 k-points) to 32 s (5×5×5 k-mesh, bands at 61 k-points) on 4 vCPUs (Intel Xeon), summing to 52 s.", "Our DFT code, HSE06 single point with band energies (8 atoms, 75 k-points, bands at 1 k-point): 85 s on 16 vCPUs (Intel Xeon).", "Our DFT code, r²SCAN DFPT Γ-point phonons, permittivity and Born charges with their ground state (8 atoms, 5×5×5 k-mesh, 9×9×9 k-mesh for the density and further k-points of its own for the field's response): 3.0 min on 4 vCPUs (Intel Xeon 6975P-C).", "pydefect, finite-size charge corrections, 8 runs: 2 s each on 4 vCPUs (AMD EPYC), summing to 16 s.", "Its runs, timed or not, include those on the perfect crystal, and the semilocal search for the defect's structures."]}}